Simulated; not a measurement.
{"formula": "ErPO4", "space_group": "I4_1/amd", "property": "the optical frequencies, with the atoms that move in each", "method": {"name": "lattice dynamics at Γ, starting from the crystal as relaxed in LAK", "program": "VASP 6.6.1", "run_in": "LAK", "as_run": ["VASP calculated the vibrations at Γ from displacements in LAK, for the relaxed crystal."], "in_general": "The harmonic frequencies at the zone centre of the primitive cell are calculated in the ground state's own method and magnetic order, for a metal or an insulator. They leave out the longitudinal shift, anharmonicity and the rest of the zone, so they can't show that a crystal is stable. Against 15 or more crystals' measurements, r²SCAN's and HSE06's highest frequency was typically 2 or 3% off, more if soft. Our DFT code gives the force constants, or VASP the forces on displaced atoms, from which our own scripts take them. The scripts impose the crystal's symmetry and the acoustic sum rule, and find the modes.", "caveats": ["Our PAW files hold the 4f electrons of Er in the core, as those of a trivalent ion, so its 4f moments and levels are left out unless a method treats that shell by name."]}, "notes": ["VASP calculated the vibrations at Γ from displacements in LAK, for the relaxed crystal."], "values": {"lowest_optical_vibration_at_Γ_in_cm⁻¹": 121, "highest_vibration_at_Γ_without_the_longitudinal_shift_in_cm⁻¹": 1060}, "structure": {"origin_choice": 2, "cell": {"a": 6.861, "c": 6.007}, "sites": [["Er", "4a", 0, 0.75, 0.125], ["P", "4b", 0, 0.25, 0.375], ["O", "16h", 0, 0.0749, 0.2149]], "relaxed_in": "LAK", "starting_structure": "a measured one from the Crystallography Open Database"}, "notes_on_the_results": {"notes": ["Optical vibrations at Γ in cm⁻¹, each with the element that has the largest share of its kinetic energy: 121 (100% O), 132 (×2, 80% Er), 138 (95% Er), 184 (×2, 77% O), 194 (×2, 48% O), 237 (100% O), 258 (55% O), 295 (×2, 73% O), 308 (67% O), 332 (100% O), 336 (×2, 97% O), 419 (100% O), 486 (100% O), 519 (×2, 72% O), 560 (100% O), 578 (×2, 79% O), 635 (66% O), 660 (70% O), 988 (100% O), 989 (×2, 59% O), 1003 (100% O), 1021 (×2, 59% O), 1059 (55% O), 1060 (61% O). In a polar crystal these are the transverse frequencies.", "Each element's frequency in cm⁻¹, if one of its atoms moved in every primitive cell, all in step, with the other atoms held, as a root mean square over sites and directions: Er 150, P 737 and O 598. The root mean square of all the frequencies at Γ, with the three acoustic ones as zero, is 577 cm⁻¹."]}, "run_times": {"this_calculation": ["VASP, LAK forces in one displaced cell for Γ phonons, 12 runs (12 atoms, 4×4×4 k-mesh): 55 s to 2.2 min each on 16 vCPUs, summing to 16 min."]}}